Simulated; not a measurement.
{"material": "amorphous SiO₂/largely crystalline HfO₂ with an oxide layer of 50% Sm and 50% V", "family": "dipole layers between amorphous silica and largely crystalline hafnia", "design": {"dopant": "Sm", "codopant": "V", "share": 50}, "added_cations_1e14_per_cm2": {"Sm": 3.63, "V": 3.63}, "method": "Learned potentials made this structure. NEP89 quenched the two films, and PET-MAD relaxed them, and then, with every mass set to 25 u, melted the middle of the stack at 5000 K, held it at 3200 K for 4.5 ps, cooled it to 1400 K in 9 ps and then to 100 K, and relaxed it. r²SCAN in our DFT code at 500 eV (PAW, Γ point, dipole correction) then relaxed it for up to 12 steps, towards 0.12 eV/Å. Atoms tagged 0 stayed where the potentials put them, and those tagged 2 moved as one body. The undoped stacks' and crystalline oxides' values were calculated beforehand in our DFT code, with the same PAW files. A threshold shift is the vacuum step of a blank, which is the same stack with a layer of HfO₂, less this stack's. The learned potential is poor for open 4f shells, so it melted Y in place of Sm, and only the DFT relaxation tells the two apart. There Sm is trivalent, with its 4f electrons held in the core, so their levels are left out of the gap.", "check_against_measurements": "This method missed its check: for six elements, differences between mean shifts were 0.32 V off, where 0.25 was allowed and predicting no change gives 0.44. That supports a large change's direction, and not its size. The other quantities are unchecked. No measured shift was compared for Sm. No measured shift was compared for V.", "limits": "There is no silicon channel, gate metal or fixed charge, and the layer was put at the interface by hand. The potentials have no explicit long-range electrostatics. PET-MAD's energies favour large dipoles more than r²SCAN's do, so it probably exaggerates differences between layers. The slab's free faces can set its gap. The melt's height is fixed by an assumed volume for each oxide, which the added thickness mostly repeats.", "note": "This is one small glass. Its step scatters from glass to glass by 0.6 to 1.2 V, depending on the layer, so only the mean of many is a prediction. A state's shares are as our DFT code divides it among the atoms, and another division would give other shares.", "caution": "Some of these results are doubtful; see the notes after them.", "zero_of_the_shifts": "The blank only adds HfO₂ to HfO₂, which should shift nothing, yet its vacuum step lies 0.26 ± 0.05 V from that of the stack with no layer, for an unknown cause. So the zero of these shifts is unsure by about that much, and those from the blank were mostly more negative than the measured ones. This layer's mean shift is negative from the blank and positive from the stack with no layer, so the calculation doesn't show which way it moves a threshold.", "threshold_shift_of_all_cells_V": {"mean": -0.241, "standard_error": 0.066, "cells": 127, "mean_from_the_stack_with_no_layer": 0.026}, "r2SCAN": {"vacuum_step_hafnia_less_silica_eV": -0.945, "slab_gap_eV": 2.287, "highest_filled_state_shares": {"Si": 0.0, "O": 0.96, "Hf": 0.04, "Sm": 0.0, "V": 0.0}, "lowest_empty_state_shares": {"Si": 0.0, "O": 0.28, "Hf": 0.01, "Sm": 0.01, "V": 0.71}, "threshold_shift_V": -1.03, "largest_force_left_eV_per_angstrom": 0.484, "dopants": {"Sm": {"effective_coordination_number": 6.25, "oxygen_bond_angstrom": 2.368, "share_of_its_oxygens_on_Si": 0.22, "share_of_its_oxygens_on_Hf": 0.7}, "V": {"effective_coordination_number": 4.01, "oxygen_bond_angstrom": 1.735, "share_of_its_oxygens_on_Si": 0.19, "share_of_its_oxygens_on_Hf": 0.56}}, "Si_O_Si_bridges": 44, "oxygens_on_one_Si": 8, "O_O_bonds": 0}, "structure_from_the_learned_potentials": {"cell_angstrom": [10.5, 10.5, 30.0], "elements": "Si Si O O O Si O Si Si O O Si O O Si O O O O O O Si O O Si Si Si Si O O O Si O O O O Si O Si O O O O O Si O O O Si O O Si O Si O O Si O O O Si O Si O O O O O Si O Si O O O O Hf O Hf O Hf O O Hf O Hf Hf O O Hf O O O Hf O Hf O Hf O O O Hf O Hf O Hf Hf O Hf O O O O O O O O O O O O Hf O O O O Hf Hf O O Hf O O O Hf Hf Hf O Hf O O Hf O O O Sm V O V O O O Sm O O V O Sm O O O O O Sm O V O O O", "tags": "011011000100011110110110101111011001110111111100100100111010000011000100212111112222122221121212211111221112212111212121221212121222212221112211111111111111111111111111", "positions_angstrom": [[5.265, 9.789, 6.417], [7.636, 5.729, 9.509], [1.492, 6.408, 13.084], [4.364, 3.748, 6.822], [7.26, 6.915, 10.604], [1.148, 4.839, 12.883], [2.082, 4.79, 7.472], [4.171, 7.804, 8.43], [0.012, 1.104, 7.144], [3.623, 9.846, 12.15], [4.382, 6.175, 8.149], [0.307, 8.926, 6.152], [2.952, 1.602, 7.627], [1.833, 1.852, 17.064], [7.289, 10.234, 12.909], [8.081, 7.958, 16.419], [9.716, 7.552, 12.288], [5.263, 8.869, 7.794], [9.539, 2.614, 10.898], [2.45, 7.867, 16.439], [6.665, 4.502, 8.942], [2.879, 9.331, 10.8], [1.793, 2.919, 9.389], [0.81, 10.486, 6.255], [1.181, 8.436, 15.555], [8.231, 9.89, 6.389], [0.815, 7.818, 12.621], [8.448, 7.883, 11.267], [2.558, 4.051, 12.739], [5.872, 0.453, 12.72], [0.596, 0.721, 8.642], [9.072, 3.716, 14.52], [3.934, 1.206, 14.203], [3.448, 6.298, 5.781], [4.139, 8.991, 5.491], [8.24, 3.181, 13.199], [4.279, 0.712, 12.705], [6.887, 2.649, 10.922], [2.056, 1.378, 8.96], [1.553, 8.532, 11.341], [9.277, 8.367, 9.956], [5.91, 1.366, 16.343], [7.431, 9.893, 14.499], [5.098, 3.862, 13.293], [9.931, 4.126, 10.458], [3.881, 1.97, 11.777], [1.498, 8.148, 5.361], [10.365, 4.466, 8.948], [8.214, 2.327, 11.807], [6.758, 9.815, 5.73], [2.825, 8.132, 7.572], [5.862, 3.41, 9.895], [8.307, 6.558, 8.241], [2.994, 7.885, 5.964], [3.819, 8.269, 9.954], [2.661, 0.206, 9.926], [4.021, 3.566, 12.162], [8.932, 0.849, 6.78], [8.349, 0.791, 12.298], [9.318, 9.075, 5.463], [3.603, 5.219, 7.042], [0.397, 2.699, 7.033], [4.455, 2.186, 7.428], [5.073, 0.924, 6.591], [4.646, 4.126, 10.727], [8.582, 4.962, 10.575], [5.297, 2.321, 8.827], [10.45, 8.149, 7.57], [1.056, 3.74, 8.142], [7.489, 8.89, 12.072], [9.045, 8.014, 8.4], [8.076, 9.159, 7.822], [2.105, 5.718, 24.579], [5.528, 1.901, 20.711], [9.1, 5.718, 24.576], [10.471, 1.16, 16.573], [4.358, 1.853, 18.486], [3.812, 5.953, 20.456], [9.16, 7.133, 20.652], [7.309, 0.802, 20.561], [9.094, 2.908, 24.635], [2.099, 0.467, 24.585], [0.352, 1.759, 24.213], [0.355, 0.506, 22.63], [9.052, 3.299, 19.394], [9.107, 9.597, 23.116], [9.105, 0.469, 24.587], [0.351, 3.232, 22.827], [3.852, 7.007, 24.212], [3.87, 4.603, 18.892], [7.465, 4.708, 18.936], [5.602, 8.157, 24.639], [7.36, 6.005, 20.53], [5.598, 0.467, 24.572], [9.068, 8.627, 19.318], [7.36, 0.5, 22.629], [2.103, 4.345, 23.108], [1.305, 1.751, 14.68], [2.142, 4.675, 20.996], [0.24, 4.503, 19.163], [5.684, 3.397, 19.132], [5.569, 9.843, 20.968], [9.098, 4.343, 23.11], [7.338, 5.754, 22.629], [0.447, 5.925, 20.545], [3.829, 0.724, 20.496], [9.148, 1.872, 20.82], [5.595, 4.347, 23.112], [2.105, 2.91, 24.636], [9.342, 5.221, 17.089], [2.102, 8.16, 24.637], [7.389, 9.784, 19.222], [2.128, 9.902, 20.932], [10.303, 1.914, 18.518], [7.357, 8.478, 22.827], [7.354, 2.172, 18.985], [5.598, 5.715, 24.59], [9.146, 9.826, 20.993], [3.84, 0.498, 22.624], [0.236, 9.77, 19.007], [5.603, 9.589, 23.108], [5.595, 2.908, 24.636], [4.052, 9.896, 18.916], [3.854, 8.474, 22.819], [7.822, 4.581, 15.216], [3.847, 1.758, 24.205], [7.239, 5.745, 16.922], [3.85, 3.222, 22.811], [5.648, 4.599, 20.854], [7.352, 7.007, 24.213], [0.355, 8.478, 22.817], [0.357, 5.755, 22.624], [7.345, 3.228, 22.817], [0.382, 0.66, 20.467], [0.355, 7.011, 24.207], [2.104, 9.596, 23.11], [3.857, 5.751, 22.628], [5.666, 8.552, 19.288], [2.095, 1.824, 20.247], [2.084, 7.11, 20.335], [7.348, 1.761, 24.208], [9.108, 8.157, 24.639], [4.102, 7.228, 18.685], [9.007, 4.604, 21.019], [2.034, 3.328, 18.655], [2.754, 1.869, 15.438], [8.638, 0.004, 16.878], [4.85, 0.506, 17.299], [1.116, 8.725, 13.949], [3.511, 0.261, 16.386], [5.822, 4.223, 17.129], [2.167, 8.629, 18.706], [5.712, 6.602, 16.118], [10.491, 4.39, 13.984], [7.49, 9.478, 16.213], [0.704, 9.793, 16.274], [5.838, 3.235, 15.111], [0.521, 4.745, 11.416], [0.166, 7.195, 18.514], [9.393, 2.517, 15.565], [0.106, 7.164, 15.749], [3.502, 3.391, 15.671], [3.855, 5.955, 16.859], [5.905, 9.43, 17.179], [0.244, 6.099, 17.108], [5.609, 7.131, 20.752], [1.667, 5.158, 17.033], [7.32, 7.248, 18.778]]}, "structure_after_r2SCAN": {"cell_angstrom": [10.5, 10.5, 30.0], "elements": "Si Si O O O Si O Si Si O O Si O O Si O O O O O O Si O O Si Si Si Si O O O Si O O O O Si O Si O O O O O Si O O O Si O O Si O Si O O Si O O O Si O Si O O O O O Si O Si O O O O Hf O Hf O Hf O O Hf O Hf Hf O O Hf O O O Hf O Hf O Hf O O O Hf O Hf O Hf Hf O Hf O O O O O O O O O O O O Hf O O O O Hf Hf O O Hf O O O Hf Hf Hf O Hf O O Hf O O O Sm V O V O O O Sm O O V O Sm O O O O O Sm O V O O O", "tags": "011011000100011110110110101111011001110111111100100100111010000011000100212111112222122221121212211111221112212111212121221212121222212221112211111111111111111111111111", "positions_angstrom": [[5.265, 9.789, 6.417], [7.64, 5.728, 9.506], [1.572, 6.468, 13.01], [4.364, 3.748, 6.822], [7.262, 6.915, 10.596], [1.278, 4.898, 12.773], [2.082, 4.79, 7.472], [4.171, 7.804, 8.43], [0.012, 1.104, 7.144], [3.714, 9.822, 12.088], [4.382, 6.175, 8.149], [0.307, 8.926, 6.152], [2.952, 1.602, 7.627], [2.266, 1.466, 17.215], [7.389, 10.257, 12.867], [8.504, 8.014, 16.222], [9.743, 7.55, 12.259], [5.263, 8.869, 7.794], [9.632, 2.681, 10.943], [2.867, 8.108, 16.068], [6.665, 4.502, 8.942], [2.912, 9.34, 10.763], [1.798, 2.92, 9.387], [0.81, 10.486, 6.255], [1.436, 8.532, 15.399], [8.231, 9.89, 6.389], [0.842, 7.853, 12.541], [8.458, 7.875, 11.254], [2.645, 4.068, 12.634], [5.948, 0.454, 12.802], [0.596, 0.721, 8.642], [9.312, 3.716, 14.44], [3.838, 1.092, 14.131], [3.448, 6.298, 5.781], [4.139, 8.991, 5.491], [8.294, 3.168, 13.211], [4.352, 0.676, 12.675], [6.945, 2.667, 10.905], [2.056, 1.378, 8.96], [1.565, 8.562, 11.257], [9.284, 8.37, 9.95], [6.398, 1.493, 16.14], [7.729, 9.987, 14.431], [5.137, 3.921, 13.281], [9.971, 4.189, 10.466], [4.022, 1.963, 11.758], [1.498, 8.148, 5.361], [10.365, 4.466, 8.948], [8.278, 2.35, 11.778], [6.758, 9.815, 5.73], [2.825, 8.132, 7.572], [5.894, 3.4, 9.88], [8.307, 6.558, 8.241], [2.994, 7.885, 5.964], [3.841, 8.26, 9.947], [2.69, 0.223, 9.916], [4.109, 3.563, 12.129], [8.932, 0.849, 6.78], [8.413, 0.796, 12.182], [9.318, 9.075, 5.463], [3.603, 5.219, 7.042], [0.397, 2.699, 7.033], [4.455, 2.186, 7.428], [5.073, 0.924, 6.591], [4.701, 4.14, 10.704], [8.596, 4.98, 10.584], [5.297, 2.321, 8.827], [10.45, 8.149, 7.57], [1.056, 3.74, 8.142], [7.507, 8.898, 12.046], [9.045, 8.014, 8.4], [8.076, 9.159, 7.822], [2.614, 6.258, 24.454], [6.013, 2.413, 20.547], [9.61, 6.258, 24.451], [10.743, 1.281, 16.576], [4.871, 2.237, 18.274], [4.272, 6.45, 20.304], [9.69, 7.662, 20.596], [7.854, 1.373, 20.43], [9.603, 3.449, 24.51], [2.609, 1.008, 24.46], [0.861, 2.3, 24.088], [0.865, 1.046, 22.505], [9.546, 3.91, 19.106], [9.616, 10.137, 22.991], [9.615, 1.01, 24.462], [0.86, 3.773, 22.702], [4.362, 7.548, 24.087], [4.346, 5.041, 18.772], [7.816, 5.262, 18.748], [6.111, 8.698, 24.514], [7.864, 6.51, 20.417], [6.107, 1.008, 24.447], [9.537, 9.138, 19.24], [7.87, 1.041, 22.504], [2.613, 4.886, 22.983], [1.395, 1.861, 14.951], [2.643, 5.272, 20.919], [0.84, 5.084, 18.981], [6.138, 3.879, 19.028], [6.058, 10.371, 20.889], [9.607, 4.884, 22.985], [7.848, 6.294, 22.504], [0.998, 6.493, 20.404], [4.323, 1.204, 20.393], [9.729, 2.407, 20.516], [6.105, 4.888, 22.987], [2.614, 3.45, 24.511], [9.744, 5.259, 17.082], [2.612, 8.7, 24.512], [7.864, 10.35, 19.159], [2.609, 10.439, 20.832], [10.772, 2.632, 18.098], [7.866, 9.019, 22.702], [7.855, 2.725, 18.831], [6.107, 6.256, 24.465], [9.679, 10.361, 20.888], [4.35, 1.039, 22.499], [0.63, 10.423, 18.79], [6.112, 10.13, 22.983], [6.104, 3.448, 24.511], [4.584, 10.343, 18.858], [4.363, 9.015, 22.694], [8.225, 4.81, 15.048], [4.357, 2.299, 24.08], [7.704, 5.979, 16.653], [4.359, 3.762, 22.686], [6.15, 5.092, 20.74], [7.861, 7.548, 24.088], [0.865, 9.019, 22.692], [0.866, 6.296, 22.5], [7.854, 3.768, 22.692], [0.921, 1.167, 20.398], [0.865, 7.552, 24.082], [2.613, 10.136, 22.985], [4.366, 6.292, 22.503], [6.173, 9.013, 19.277], [2.594, 2.337, 20.078], [2.589, 7.659, 20.051], [7.857, 2.302, 24.083], [9.617, 8.698, 24.514], [4.667, 7.702, 18.52], [9.479, 5.103, 20.814], [2.563, 3.575, 18.2], [2.968, 1.749, 15.554], [9.058, 0.013, 16.821], [5.357, 0.772, 17.231], [1.153, 8.815, 13.821], [4.064, 0.238, 16.368], [6.21, 4.539, 16.922], [2.598, 9.267, 18.211], [6.237, 6.914, 15.837], [10.7, 4.327, 13.859], [7.882, 9.531, 16.114], [1.056, 9.847, 16.231], [6.292, 3.389, 14.973], [0.602, 4.872, 11.326], [0.56, 7.626, 18.36], [9.477, 2.524, 15.498], [0.458, 7.237, 15.749], [3.683, 3.242, 15.855], [4.341, 6.409, 16.716], [6.405, 9.649, 17.14], [0.626, 6.25, 17.176], [6.08, 7.605, 20.696], [2.104, 5.478, 16.818], [7.87, 7.847, 18.798]]}, "notes_on_the_results": {"known_limit": "Where our DFT code holds a lanthanide's 4f shell in the core, it uses pslibrary's PAW files with an added f projector. That projector was set by agreement with VASP, so a repeat in VASP isn't wholly independent. "}, "run_times": ["melt and quench of 2 cells with the learned potential PET-MAD, 64 runs (168 atoms): 2,203 to 5,305 s each on 4 vCPUs (AMD EPYC, Intel Xeon).", "r²SCAN relaxation in our DFT code, 128 runs (168 atoms): 153 to 782 s each on 16 vCPUs (AMD EPYC, Intel Xeon).", "HSE06 single point in our DFT code, 4 runs (168 atoms): 536 to 917 s each on 16 vCPUs (AMD EPYC)."]}